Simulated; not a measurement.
{"material": "amorphous SiO₂/largely crystalline HfO₂ with an oxide layer of 50% Ge and 50% Ra", "family": "dipole layers between amorphous silica and largely crystalline hafnia", "design": {"dopant": "Ra", "codopant": "Ge", "share": 50}, "added_cations_1e14_per_cm2": {"Ge": 3.63, "Ra": 3.63}, "method": "Learned potentials made this structure. NEP89 quenched the two films, and PET-MAD relaxed them, and then, with every mass set to 25 u, melted the middle of the stack at 5000 K, held it at 3200 K for 4.5 ps, cooled it to 1400 K in 9 ps and then to 100 K, and relaxed it. r²SCAN at 500 eV (PAW, Γ point, dipole correction) then relaxed it for up to 12 steps, towards 0.12 eV/Å. Atoms tagged 0 stayed where the potentials put them, and those tagged 2 moved as one body. The undoped stacks' and crystalline oxides' values were calculated beforehand in the DFT code, with the same PAW files. A threshold shift is the vacuum step of a blank, which is the same stack with a layer of HfO₂, less this stack's.", "check_against_measurements": "This method missed its check: for six elements, differences between mean shifts were 0.32 V off, where 0.25 was allowed and predicting no change gives 0.44. That supports a large change's direction, and not its size. The other quantities are unchecked. No measured shift was compared for Ge. No measured shift was compared for Ra.", "limits": "There is no silicon channel, gate metal or fixed charge, and the layer was put at the interface by hand. The potentials have no explicit long-range electrostatics. PET-MAD's energies favour large dipoles more than r²SCAN's do, so it probably exaggerates differences between layers. The slab's free faces can set its gap. The melt's height is fixed by an assumed volume for each oxide, which the added thickness mostly repeats.", "note": "This is one small glass. Its step scatters from glass to glass by 0.6 to 1.2 V, depending on the layer, so only the mean of many is a prediction. A state's shares are as the DFT code divides it among the atoms, and another division would give other shares.", "zero_of_the_shifts": "The blank only adds HfO₂ to HfO₂, which should shift nothing, yet its vacuum step lies 0.26 ± 0.05 V from that of the stack with no layer, for an unknown cause. So the zero of these shifts is unsure by about that much, and those from the blank were mostly more negative than the measured ones.", "threshold_shift_of_all_cells_V": {"mean": -0.895, "standard_error": 0.082, "cells": 118, "mean_from_the_stack_with_no_layer": -0.644}, "left_out_of_the_mean_because": "the gap was under 0.2 eV", "r2SCAN": {"vacuum_step_hafnia_less_silica_eV": -1.064, "slab_gap_eV": 0.012, "highest_filled_state_shares": {"Si": 0.01, "O": 0.66, "Hf": 0.01, "Ge": 0.31, "Ra": 0.01}, "lowest_empty_state_shares": {"Si": 0.0, "O": 0.87, "Hf": 0.02, "Ge": 0.11, "Ra": 0.0}, "threshold_shift_V": -0.957, "largest_force_left_eV_per_angstrom": 0.127, "dopants": {"Ge": {"effective_coordination_number": 4.03, "oxygen_bond_angstrom": 1.805, "share_of_its_oxygens_on_Si": 0.23, "share_of_its_oxygens_on_Hf": 0.54}, "Ra": {"effective_coordination_number": 6.32, "oxygen_bond_angstrom": 2.806, "share_of_its_oxygens_on_Si": 0.22, "share_of_its_oxygens_on_Hf": 0.65}}, "Si_O_Si_bridges": 46, "oxygens_on_one_Si": 4, "O_O_bonds": 0}, "structure_from_the_learned_potentials": {"cell_angstrom": [10.5, 10.5, 30.0], "elements": "Si O O Si O O Si O O O O O O O O O O O Si Si O Si O O O O Si Si O O Si O O Si Si O Si O Si Si O O O O Si Si O O O O O O O Si Si O O O Si Si Si O O Si O O O Si O O O Si O Hf Hf O Hf O O O Hf O O Hf O O O O O O Hf Hf Hf O O O O Hf O Hf Hf O O Hf Hf O O Hf O Hf Hf O Hf O Hf O Hf O O O O O Hf O O Hf O O O Hf O O O O O O O O O O O Hf O Hf Ge O O O O Ra O O O O O Ra Ra Ge O Ge O O Ra Ge", "tags": "11011001011100100110111101100100010001010000011110010010001101101000101011122212211221222112121122221112122112222112111122112212112121122122111211111111111111111111", "positions_angstrom": [[3.177, 8.273, 10.515], [3.501, 6.824, 9.883], [6.627, 9.704, 5.617], [9.841, 0.991, 11.263], [7.639, 6.464, 12.194], [6.718, 4.893, 7.811], [4.509, 2.993, 8.524], [5.919, 2.839, 9.286], [7.6, 8.615, 7.909], [0.659, 0.882, 12.247], [5.065, 5.912, 12.042], [7.072, 9.705, 10.349], [5.556, 5.339, 5.474], [1.045, 4.351, 6.134], [4.057, 9.515, 9.943], [8.348, 3.036, 8.474], [1.243, 9.675, 5.748], [7.086, 4.765, 10.419], [0.719, 5.475, 12.094], [0.204, 8.68, 6.524], [5.756, 6.162, 15.818], [7.429, 10.092, 11.914], [3.352, 0.796, 12.243], [1.578, 8.446, 10.317], [4.457, 6.346, 7.593], [8.398, 0.918, 11.961], [3.683, 6.592, 12.661], [7.862, 9.688, 6.694], [9.864, 2.401, 6.437], [0.557, 4.859, 10.558], [4.021, 10.445, 8.633], [7.293, 3.114, 6.026], [2.915, 6.08, 5.5], [0.757, 3.323, 10.091], [3.371, 5.82, 8.656], [4.822, 3.277, 6.944], [7.117, 3.914, 9.054], [9.896, 10.214, 10.218], [1.555, 5.878, 6.39], [6.451, 6.086, 11.163], [3.652, 4.265, 9.073], [3.831, 10.454, 5.513], [1.917, 5.953, 7.971], [3.85, 1.557, 8.723], [6.113, 4.17, 6.472], [2.047, 1.181, 11.394], [6.291, 7.236, 9.991], [10.303, 6.862, 12.174], [6.084, 0.002, 12.713], [1.891, 1.73, 6.366], [5.171, 9.845, 7.652], [2.047, 2.738, 10.914], [8.015, 0.734, 7.182], [0.844, 2.901, 6.87], [8.86, 7.468, 11.783], [9.223, 9.119, 6.016], [2.683, 10.059, 7.798], [0.941, 3.118, 8.484], [0.761, 9.623, 9.555], [7.428, 8.345, 9.518], [2.395, 0.167, 6.311], [2.326, 5.822, 12.259], [8.401, 8.882, 12.48], [8.362, 2.306, 7.003], [1.753, 0.402, 9.955], [4.749, 7.971, 5.594], [0.517, 7.113, 6.132], [4.431, 6.442, 5.979], [8.796, 7.693, 10.152], [0.293, 8.938, 8.131], [9.976, 2.416, 10.517], [5.069, 9.499, 6.053], [7.702, 6.998, 16.873], [6.485, 1.951, 20.396], [0.458, 0.655, 17.313], [3.834, 9.086, 22.707], [4.952, 7.338, 22.996], [6.317, 0.335, 24.468], [4.9, 7.097, 20.767], [3.833, 5.591, 22.708], [4.95, 0.337, 22.993], [5.506, 3.855, 20.877], [5.415, 5.398, 18.547], [7.615, 9.08, 24.097], [3.834, 2.089, 22.706], [0.148, 7.45, 20.946], [9.085, 5.584, 22.708], [6.361, 2.081, 22.51], [8.759, 0.331, 24.518], [3.838, 9.077, 19.669], [1.638, 9.24, 20.464], [2.367, 9.085, 24.1], [1.182, 5.78, 20.305], [3.51, 3.839, 24.52], [1.946, 7.511, 19.3], [0.126, 2.236, 18.504], [8.759, 3.829, 24.517], [4.949, 3.84, 22.994], [8.764, 7.333, 24.524], [7.612, 2.08, 24.094], [3.925, 3.848, 18.509], [8.201, 2.698, 19.94], [3.032, 5.241, 19.754], [2.364, 2.087, 24.096], [7.092, 5.086, 17.144], [1.068, 3.837, 24.47], [9.086, 9.08, 22.707], [3.777, 0.603, 19.093], [5.263, 2.22, 18.835], [10.203, 7.332, 22.999], [10.199, 3.832, 22.994], [1.115, 9.076, 22.516], [7.614, 5.581, 24.097], [10.484, 0.172, 20.809], [6.027, 9.025, 20.265], [3.516, 7.339, 24.526], [1.076, 1.852, 20.41], [7.132, 0.022, 19.518], [3.147, 5.473, 17.203], [3.454, 2.87, 16.78], [6.363, 9.079, 22.512], [6.322, 7.333, 24.47], [3.852, 7.108, 18.772], [2.695, 2.456, 19.342], [6.318, 3.835, 24.468], [2.364, 5.588, 24.1], [6.166, 9.22, 15.619], [1.111, 2.081, 22.512], [0.215, 3.81, 20.774], [9.415, 3.863, 18.894], [6.362, 5.582, 22.512], [3.589, 7.006, 14.248], [1.112, 5.581, 22.514], [0.084, 5.506, 18.72], [4.804, 1.765, 14.409], [3.51, 0.338, 24.518], [9.084, 2.08, 22.704], [7.866, 5.24, 19.088], [1.073, 7.332, 24.475], [1.068, 0.337, 24.469], [5.122, 0.398, 20.907], [6.41, 5.735, 20.413], [1.663, 10.274, 18.621], [10.2, 0.331, 22.994], [3.97, 6.08, 15.724], [6.078, 3.516, 16.282], [8.753, 3.946, 16.988], [0.291, 4.455, 13.216], [4.31, 0.162, 17.324], [9.162, 8.036, 18.715], [7.414, 7.527, 20.56], [1.253, 1.136, 15.656], [3.599, 8.12, 12.06], [9.358, 10.158, 17.138], [5.875, 8.11, 18.4], [6.982, 0.803, 16.84], [0.981, 3.723, 15.403], [6.069, 7.848, 16.601], [3.809, 4.53, 14.703], [5.122, 1.634, 12.441], [2.515, 0.468, 20.923], [4.063, 7.703, 16.741], [3.505, 9.952, 14.976], [4.574, 3.137, 15.459]]}, "structure_after_r2SCAN": {"cell_angstrom": [10.5, 10.5, 30.0], "elements": "Si O O Si O O Si O O O O O O O O O O O Si Si O Si O O O O Si Si O O Si O O Si Si O Si O Si Si O O O O Si Si O O O O O O O Si Si O O O Si Si Si O O Si O O O Si O O O Si O Hf Hf O Hf O O O Hf O O Hf O O O O O O Hf Hf Hf O O O O Hf O Hf Hf O O Hf Hf O O Hf O Hf Hf O Hf O Hf O Hf O O O O O Hf O O Hf O O O Hf O O O O O O O O O O O Hf O Hf Ge O O O O Ra O O O O O Ra Ra Ge O Ge O O Ra Ge", "tags": "11011001011100100110111101100100010001010000011110010010001101101000101011122212211221222112121122221112122112222112111122112212112121122122111211111111111111111111", "positions_angstrom": [[3.196, 8.264, 10.536], [3.503, 6.832, 9.874], [6.627, 9.704, 5.617], [9.849, 0.975, 11.258], [7.646, 6.47, 12.195], [6.718, 4.893, 7.811], [4.509, 2.993, 8.524], [5.906, 2.861, 9.316], [7.6, 8.615, 7.909], [0.681, 0.857, 12.221], [5.099, 5.779, 11.893], [7.157, 9.672, 10.285], [5.556, 5.339, 5.474], [1.045, 4.351, 6.134], [4.058, 9.521, 9.959], [8.348, 3.036, 8.474], [1.243, 9.675, 5.748], [7.202, 4.745, 10.415], [0.73, 5.412, 12.101], [0.204, 8.68, 6.524], [6.317, 5.7, 15.49], [7.511, 10.012, 11.838], [3.376, 0.765, 12.161], [1.597, 8.47, 10.361], [4.457, 6.346, 7.593], [8.407, 0.878, 11.98], [3.748, 6.433, 12.561], [7.862, 9.688, 6.694], [9.864, 2.401, 6.437], [0.529, 4.841, 10.552], [4.021, 10.445, 8.633], [7.293, 3.114, 6.026], [2.915, 6.08, 5.5], [0.744, 3.317, 10.082], [3.371, 5.82, 8.656], [4.822, 3.277, 6.944], [7.117, 3.914, 9.054], [9.902, 10.197, 10.222], [1.555, 5.878, 6.39], [6.514, 6.046, 11.122], [3.652, 4.265, 9.073], [3.831, 10.454, 5.513], [1.917, 5.953, 7.971], [3.85, 1.557, 8.723], [6.113, 4.17, 6.472], [2.04, 1.176, 11.343], [6.336, 7.196, 9.957], [10.34, 6.816, 12.181], [6.08, -0.205, 12.56], [1.891, 1.73, 6.366], [5.171, 9.845, 7.652], [2.045, 2.738, 10.909], [8.015, 0.734, 7.182], [0.844, 2.901, 6.87], [8.91, 7.414, 11.774], [9.223, 9.119, 6.016], [2.683, 10.059, 7.798], [0.941, 3.118, 8.484], [0.764, 9.608, 9.554], [7.48, 8.288, 9.491], [2.395, 0.167, 6.311], [2.35, 5.747, 12.192], [8.484, 8.851, 12.445], [8.362, 2.306, 7.003], [1.743, 0.411, 9.914], [4.749, 7.971, 5.594], [0.517, 7.113, 6.132], [4.431, 6.442, 5.979], [8.84, 7.633, 10.139], [0.293, 8.938, 8.131], [9.971, 2.398, 10.518], [5.069, 9.499, 6.053], [8.456, 6.404, 16.252], [7.235, 1.428, 20.104], [1.144, 0.209, 17.026], [4.531, 8.581, 22.393], [5.649, 6.832, 22.682], [7.014, -0.17, 24.154], [5.694, 6.629, 20.426], [4.53, 5.086, 22.393], [5.646, -0.169, 22.679], [6.094, 3.372, 20.484], [6.167, 4.926, 18.269], [8.312, 8.575, 23.782], [4.531, 1.584, 22.391], [0.774, 6.944, 20.604], [9.782, 5.078, 22.394], [7.058, 1.576, 22.196], [9.456, -0.175, 24.204], [4.917, 8.627, 19.065], [2.054, 8.763, 20.158], [3.064, 8.58, 23.786], [1.891, 5.31, 20.021], [4.207, 3.333, 24.206], [2.773, 7.088, 19.166], [0.808, 1.773, 18.253], [9.456, 3.324, 24.203], [5.646, 3.334, 22.679], [9.461, 6.827, 24.21], [8.309, 1.575, 23.78], [4.722, 3.374, 18.509], [8.826, 2.482, 19.788], [3.762, 4.787, 19.589], [3.061, 1.582, 23.782], [7.772, 4.593, 16.775], [1.765, 3.332, 24.155], [9.783, 8.575, 22.393], [4.48, 0.106, 18.889], [5.983, 1.661, 18.564], [10.9, 6.827, 22.685], [10.896, 3.327, 22.68], [1.812, 8.57, 22.202], [8.311, 5.076, 23.782], [11.092, -0.284, 20.475], [6.883, 8.555, 19.919], [4.213, 6.834, 24.212], [1.762, 1.393, 20.125], [7.939, -0.376, 19.263], [3.84, 5.06, 17.072], [4.05, 2.431, 16.765], [7.06, 8.573, 22.198], [7.019, 6.827, 24.156], [4.621, 6.612, 18.524], [3.466, 1.971, 19.296], [7.015, 3.33, 24.154], [3.061, 5.082, 23.785], [6.815, 8.736, 15.229], [1.808, 1.575, 22.198], [0.915, 3.333, 20.471], [10.103, 3.422, 18.606], [7.059, 5.077, 22.197], [3.841, 6.63, 14.174], [1.809, 5.076, 22.2], [0.886, 4.969, 18.369], [5.094, 1.459, 14.231], [4.207, -0.167, 24.204], [9.78, 1.574, 22.39], [8.631, 4.884, 18.663], [1.77, 6.826, 24.161], [1.765, -0.168, 24.155], [5.827, -0.113, 20.599], [7.22, 5.258, 20.101], [2.384, 9.799, 18.297], [10.897, -0.174, 22.68], [4.528, 5.698, 15.546], [6.644, 3.051, 15.993], [9.369, 3.341, 16.707], [0.349, 4.396, 13.234], [4.986, -0.158, 16.991], [9.892, 7.43, 18.19], [8.201, 7.025, 20.256], [1.891, 0.776, 15.385], [3.647, 8.02, 12.078], [10.074, 9.693, 16.775], [6.906, 7.575, 18.002], [7.693, 0.395, 16.442], [1.469, 3.458, 15.268], [6.842, 7.341, 16.197], [4.267, 4.135, 14.576], [5.121, 1.363, 12.413], [3.173, -0.184, 20.612], [4.755, 7.294, 16.543], [4.022, 9.424, 14.724], [5.042, 2.78, 15.373]]}, "run_times": ["melt and quench of 2 cells with the learned potential PET-MAD, 64 runs (164 atoms): 2,034 to 4,594 s each on 4 vCPUs (AMD EPYC, Intel Xeon).", "r²SCAN relaxation, 128 runs (164 atoms): 271 to 3,019 s each on 16 vCPUs (AMD EPYC, Intel Xeon).", "HSE06 single point, 4 runs (164 atoms): 438 to 837 s each on 16 vCPUs (AMD EPYC, Intel Xeon)."]}